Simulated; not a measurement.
{"formula": "In4SbAs3", "space_group": "P-43m", "property": "dilute substitutional solute", "of": {"solute": "Mn"}, "method": {"name": "r²SCAN+rVV10 supercell, relaxed in a fixed cell and corrected for its strain", "program": "dft", "known_error": "In pure non-magnetic metals, plain r²SCAN missed 22 measured heats of solution by 0.13 eV on average and up to 0.5, 32 changes of volume by 0.6 Å³ and up to 3.8, with transition metals' the worst, and 18 bindings with a vacancy by 0.07 eV and up to 0.2, and all three heats at saturation were 0.3 to 0.7 eV too high; no compound was checked."}, "notes": ["One atom of Mn took the place of one of In or As or Sb in a supercell of 48 atoms that repeats every 10.7 Å, and the atoms were relaxed in the fixed cell. Each of three unlike sites was calculated.", "No site between the atoms was calculated. Each relaxation kept its starting symmetry, so a lower form with less would have been missed. Zero-point motion and the entropy of vibrations are left out.", "The values leave out spin–orbit coupling."], "caution": "Some of these results are doubtful; see the notes after them.", "values": {"replaces": "In", "heat_of_solution_from_its_element_eV": 0.27, "chemical_potential_of_the_replaced_atom_for_that_heat_from_its_element_eV": -0.4, "heat_of_solution_at_saturation_eV": 0.87, "change_of_volume_Å3_per_solute_atom": -11.2, "solute_moment_μB": 4.0}, "structure": {"cell": {"a": 6.195}, "sites": [["In", "4e", 0.2582, 0.2582, 0.2582], ["Sb", "1a", 0, 0, 0], ["As", "3c", 0, 0.5, 0.5]], "relaxed_in": "r²SCAN+rVV10", "starting_structure": "an ordered model of a disordered alloy, made by putting other elements into a structure from the Materials Project or the Crystallography Open Database and relaxing it with the learned potential PET-OMat"}, "ground_state": {"method": "r²SCAN+rVV10", "program": "dft", "energy_above_hull_meV_per_atom": 18, "magnetic_order": "none"}, "notes_on_the_results": {"notes": ["Its heat of solution on In is 0.27 eV, counted from antiferromagnetic δ-Mn (space group Im-3m, lower in r²SCAN+rVV10 than its usual form). That is for the growth of the host that favours the solute most, with a chemical potential, counted from the element at 0 K, of −0.40 eV for In, in equilibrium with elemental Sb and solid InAs from the Materials Project. It would be 2.25 eV on As and 2.71 eV on Sb, in the growth that favours each. So those differences aren't site preferences. In a growth in which the host is poorest in In, the Mn prefers the site of In to that of As by 2.38 eV. In a growth in which the host is poorest in As, the Mn prefers the site of In to that of As by 1.58 eV. In a growth in which the host is poorest in Sb, the Mn prefers the site of In to that of As by 1.58 eV. At saturation the heat on In is 0.87 eV, with chemical potentials, counted from the elements at 0 K, of −0.20 eV for Mn and 0.00 eV for In, in equilibrium with solid InSb from the Materials Project and solid MnAs from the Materials Project. The higher that is, the less dissolves.", "Relaxing moves the nearest atoms: 3 As by 0.10 Å inwards on average; 1 Sb by 0.21 Å inwards. By the cell's stress and the host's bulk modulus, each atom of Mn would shrink the crystal by 11.2 Å³, or 38% of a mean atom's volume. The Mn has a moment of 4.05 μB. A real solute's may fluctuate or be screened, which this calculation can't show, and its size and heat depend on it. The cell has a net moment of 4.12 μB, along the solute's.", "Only the neutral solute was calculated. The host's bands only touch or overlap slightly, so the real crystal may have a gap, and a charged solute may then cost less.", "The remaining notes are on the crystal's structure and ground state.", "The ground state's bands, in r²SCAN+rVV10, touch or overlap only slightly, and that functional can close a real gap."]}, "run_times": {"this_property": ["Choice of a supercell: 2 s on 16 vCPUs (Intel Xeon).", "r²SCAN+rVV10 single point, 3 runs (8 atoms, 882 k-points): 61 to 91 s each on 4 vCPUs (AMD EPYC), summing to 3.6 min.", "r²SCAN+rVV10 single point, 5 runs (48 atoms, spin-polarised): from 54 s (16 k-points) to 9.7 min (147 k-points) on 16 vCPUs (AMD EPYC), summing to 20 min.", "r²SCAN+rVV10 single point (48 atoms, 147 k-points, spin-polarised): 7.2 min on 32 vCPUs (AMD EPYC).", "r²SCAN+rVV10 relaxation in a fixed cell, 9 runs (48 atoms, 16 k-points): from 49 s (4 steps) to 5.2 min (8 steps) on 16 vCPUs, summing to 20 min.", "Together these used 15 vCPU-hours.", "Its runs, timed or not, include those on the perfect crystal, but not any shared ones behind its elements' energies and its competing phases."]}}